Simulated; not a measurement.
{"film": "amorphous In–Ga–Zn oxide (In:Ga:Zn = 1:2:1)", "defect": "one added H", "method": "Plane-wave PAW DFT in VASP 6.6.1, with the potentials In_d, Ga_d_GW, Zn, O and H, at 450 eV, in a periodic amorphous cell of about 72 metal atoms, made self-consistent at the one k-point (¼, ¼, ¼). Each run begins with a rough one in PBEsol, which in a charged cell gives a BRMIX warning, as it starts from neutral atoms. Every run is a single point at a structure that r²SCAN relaxed in our DFT code, in a cell that a learned potential had quenched. A defect's structure is a minimum from a search about one site. It needn't be the lowest there, nor its charge the stable one. The cell has one defect for about 100 O, and a uniform background cancels any charge. Its O are matched to the perfect film's by the least movement, which also names any vacant site, and a distance from the defect is from the nearest of that site and its H. The O K edge is the absorption of X-rays by one O's 1s electron, in the dipole approximation, as the mean of three polarisations. The cell is made self-consistent, without spin, with a whole 1s electron or half of one taken from that O and from the cell, in the meta-GGA r²SCAN or LAK. With that density held, the empty levels are found at four special k-points. A line's energy is its level, plus the cost in total energy of the whole hole in the same functional, plus one constant for each method, which puts crystalline ZnO's highest peak at 537.6 eV, the median of seven published spectra, which span 1.1 eV. Lines are Gaussians, 1 eV wide at half height, and there are no vibrations or excitations of a second electron. Everything is for 528 to 548 eV. The edge is where the cross-section first reaches 0.25 Mb, the mean energy is weighted by it, and a peak is a maximum that stands out by 3% of the highest. An initial-state shift is the depth of r²SCAN's 1s level with no hole, less the mean in the perfect cell. For that, the levels of the half of the atoms that lie furthest from the defect are aligned with the perfect cell's. The O is the hydroxyl's, or at a vacancy the one within 4 Å whose level the vacancy changes most, up or down. It's compared with the O at the same site of the perfect film. A film's spectrum would be the mean over all its O. The initial-state shifts aren't corrected for the charged defect's periodic images or background. In, Ga and Zn count as bonded to O within 2.65, 2.35 and 2.5 Å, and to H within 2.45, 2.2 and 2.25, and H to O within 1.3. Sites with no such form, which can be most of them, give no value. Two sites that lead to one form count once, and a quantity is over those that have it in all its methods.", "film's_making": "The film is modelled by 8 cubic, periodic and stoichiometric cells of 171 atoms, with no surface and no hydrogen of their own. A learned potential cooled each from a melt, at 10 K/ps from 1,900 to 700 K, at no pressure. r²SCAN relaxed the cells to zero pressure, though a cube keeps a shear stress of about 1 GPa, and aged them: it put a vacancy (neutral, and +2) or a proton at each O, or a hydride beside each metal atom, relaxed, undid that and relaxed again, and kept any form that was over 0.04 eV lower with no O–O or metal–metal bond. A wider search can still find lower ones. A sputtered or ALD film isn't made so, and its structure may differ.", "known_errors": "At three sites in r²SCAN with a whole hole, a 3×3×3 mesh in place of the four k-points changed the cross-section by 1% on average, and moved the edge and peaks by at most 0.1 eV, though a faint peak can come or go. No larger cell was tried, and no second code has repeated a spectrum.", "lab_check": "Six measured peaks of crystalline β-Ga₂O₃, In₂O₃ and Mg(OH)₂ were compared with our nearest ones. On the scale that we had fixed beforehand, from the highest peaks of ZnO and MgO, r²SCAN's with a whole hole were 1.0 eV off on average, or 30% of the peaks' spacing, which misses our bar of 15%. That matched different peaks of MgO, so after seeing the spectra we set the scale here on ZnO alone. On it the miss is 0.5 eV (15%) with a whole hole in either functional, which is no fresh test. Half a hole does as well on the oxides, but gives no separate first peak in the hydroxide. The heights weren't checked, and we found no measured spectrum of a film like these or of a defect.", "summary_of": "O K edges", "density_g/cm³": 5.66, "cells": 8, "the change from the perfect film in the edge of a hydroxyl's O at charge +1, in eV": {"values": 32, "how_many_of_those_are_of_a_form_that": {"lies over another that a wider search found at its site": 2, "leaves a lasting rearrangement of the film": 7}, "mean": {"r²SCAN, whole hole": 1.77, "r²SCAN, half a hole": 2.01, "LAK, whole hole": 1.81}, "standard_deviation": {"r²SCAN, whole hole": 0.4, "r²SCAN, half a hole": 0.43, "LAK, whole hole": 0.43}, "least": {"r²SCAN, whole hole": 0.85, "r²SCAN, half a hole": 0.96, "LAK, whole hole": 0.89}, "most": {"r²SCAN, whole hole": 2.44, "r²SCAN, half a hole": 3.0, "LAK, whole hole": 2.54}, "mean_by_the_atom's_neighbours,_or_for_a_hydroxyl's_H_by_its_O's": {"Ga2 (8 values)": {"r²SCAN, whole hole": 1.64, "r²SCAN, half a hole": 1.94, "LAK, whole hole": 1.61}, "GaZn (5 values)": {"r²SCAN, whole hole": 1.82, "r²SCAN, half a hole": 2.22, "LAK, whole hole": 1.89}, "In2Zn (3 values)": {"r²SCAN, whole hole": 1.95, "r²SCAN, half a hole": 2.14, "LAK, whole hole": 1.99}, "InGa (5 values)": {"r²SCAN, whole hole": 1.97, "r²SCAN, half a hole": 2.02, "LAK, whole hole": 2.08}, "InGaZn (3 values)": {"r²SCAN, whole hole": 1.85, "r²SCAN, half a hole": 1.99, "LAK, whole hole": 1.95}}}, "the change from the perfect film in the mean energy of a hydroxyl's O at charge +1, in eV": {"values": 32, "how_many_of_those_are_of_a_form_that": {"lies over another that a wider search found at its site": 2, "leaves a lasting rearrangement of the film": 7}, "mean": {"r²SCAN, whole hole": 0.89, "r²SCAN, half a hole": 1.32, "LAK, whole hole": 0.91}, "standard_deviation": {"r²SCAN, whole hole": 0.23, "r²SCAN, half a hole": 0.25, "LAK, whole hole": 0.24}, "least": {"r²SCAN, whole hole": 0.42, "r²SCAN, half a hole": 0.86, "LAK, whole hole": 0.36}, "most": {"r²SCAN, whole hole": 1.59, "r²SCAN, half a hole": 2.13, "LAK, whole hole": 1.62}, "mean_by_the_atom's_neighbours,_or_for_a_hydroxyl's_H_by_its_O's": {"Ga2 (8 values)": {"r²SCAN, whole hole": 0.92, "r²SCAN, half a hole": 1.34, "LAK, whole hole": 0.95}, "GaZn (5 values)": {"r²SCAN, whole hole": 0.87, "r²SCAN, half a hole": 1.3, "LAK, whole hole": 0.89}, "In2Zn (3 values)": {"r²SCAN, whole hole": 0.8, "r²SCAN, half a hole": 1.28, "LAK, whole hole": 0.82}, "InGa (5 values)": {"r²SCAN, whole hole": 1.22, "r²SCAN, half a hole": 1.67, "LAK, whole hole": 1.26}, "InGaZn (3 values)": {"r²SCAN, whole hole": 0.83, "r²SCAN, half a hole": 1.23, "LAK, whole hole": 0.87}}}, "the edge of a hydroxyl's O at charge +1, in eV": {"values": 32, "how_many_of_those_are_of_a_form_that": {"lies over another that a wider search found at its site": 2, "leaves a lasting rearrangement of the film": 7}, "mean": {"r²SCAN, whole hole": 533.78, "r²SCAN, half a hole": 534.03, "LAK, whole hole": 533.77}, "standard_deviation": {"r²SCAN, whole hole": 0.37, "r²SCAN, half a hole": 0.53, "LAK, whole hole": 0.39}, "least": {"r²SCAN, whole hole": 533.09, "r²SCAN, half a hole": 533.11, "LAK, whole hole": 532.9}, "most": {"r²SCAN, whole hole": 534.35, "r²SCAN, half a hole": 534.84, "LAK, whole hole": 534.45}, "mean_by_the_atom's_neighbours,_or_for_a_hydroxyl's_H_by_its_O's": {"Ga2 (8 values)": {"r²SCAN, whole hole": 534.13, "r²SCAN, half a hole": 534.53, "LAK, whole hole": 534.05}, "GaZn (5 values)": {"r²SCAN, whole hole": 533.79, "r²SCAN, half a hole": 534.22, "LAK, whole hole": 533.8}, "In2Zn (3 values)": {"r²SCAN, whole hole": 533.53, "r²SCAN, half a hole": 533.64, "LAK, whole hole": 533.52}, "InGa (5 values)": {"r²SCAN, whole hole": 533.7, "r²SCAN, half a hole": 533.74, "LAK, whole hole": 533.76}, "InGaZn (3 values)": {"r²SCAN, whole hole": 533.91, "r²SCAN, half a hole": 534.04, "LAK, whole hole": 533.97}}}, "the mean energy of a hydroxyl's O at charge +1, in eV": {"values": 32, "how_many_of_those_are_of_a_form_that": {"lies over another that a wider search found at its site": 2, "leaves a lasting rearrangement of the film": 7}, "mean": {"r²SCAN, whole hole": 539.46, "r²SCAN, half a hole": 540.23, "LAK, whole hole": 539.44}, "standard_deviation": {"r²SCAN, whole hole": 0.25, "r²SCAN, half a hole": 0.28, "LAK, whole hole": 0.28}, "least": {"r²SCAN, whole hole": 539.03, "r²SCAN, half a hole": 539.66, "LAK, whole hole": 538.95}, "most": {"r²SCAN, whole hole": 540.01, "r²SCAN, half a hole": 540.83, "LAK, whole hole": 540.03}, "mean_by_the_atom's_neighbours,_or_for_a_hydroxyl's_H_by_its_O's": {"Ga2 (8 values)": {"r²SCAN, whole hole": 539.5, "r²SCAN, half a hole": 540.38, "LAK, whole hole": 539.49}, "GaZn (5 values)": {"r²SCAN, whole hole": 539.49, "r²SCAN, half a hole": 540.28, "LAK, whole hole": 539.48}, "In2Zn (3 values)": {"r²SCAN, whole hole": 539.14, "r²SCAN, half a hole": 539.84, "LAK, whole hole": 539.13}, "InGa (5 values)": {"r²SCAN, whole hole": 539.62, "r²SCAN, half a hole": 540.36, "LAK, whole hole": 539.62}, "InGaZn (3 values)": {"r²SCAN, whole hole": 539.55, "r²SCAN, half a hole": 540.26, "LAK, whole hole": 539.55}}}}